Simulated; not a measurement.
{"stack_from_the_bottom_up": "Si-terminated CoSi2(111) | about 12 C atoms per nm² | Si-terminated CoSi2(111)", "subject": "The electrical resistance and the adhesion of a join that holds foreign atoms, such as an etch, a precursor or the air leaves, as at the floor of a via in a chip's wiring.", "series": ["Conductors on both sides of about 12 C atoms per nm² (what changes is the conductor)", "C between two crystals of Si-terminated CoSi2(111) (what changes is its amount)", "About 12 foreign atoms per nm² between two crystals of Si-terminated CoSi2(111) (what changes is their element)"], "method": {"structure": "Plane-wave PAW r²SCAN in our DFT code, at 0 K, with a smooth cutoff centred on 510 eV and no spin–orbit coupling. The slab has 133 atoms and 61 Å², with vacuum beyond it and a dipole correction. Its crystals share one plane lattice, at which each bulk was relaxed along the normal. Each lead's outer planes keep that bulk's spacing, and the upper ones move as one block. The rest was relaxed with 14 k-points in the plane and 0.2 eV of Gaussian smearing, without spin.", "search": "The learned potentials PET-MAD-XS and PET-MAD proposed forms, in 2,250 relaxations and short anneals. Those varied each crystal's translation and twin, the foreign atoms' places, those of a compound's unlike atoms, and the number of each lead's atoms at its face (by whole formula units), which come from or go to its bulk. The first, independent searches ended 0.00, 0.20, 0.21 and 0.25 J/m² over PET-MAD's lowest, and others went on from their forms, so a lower one may well exist. r²SCAN relaxed 14 forms, and the lowest that kept both leads' crystals whole is given. The faces, their orientation and the repeat were chosen, and the foreign atoms were kept at the join and from forming a gas's molecules, so their loss wasn't tried.", "resistance": "Landauer transmission at zero bias between two semi-infinite perfect crystals, from plane-wave PAW DFT in our DFT code, in r²SCAN, PBEsol and LAK (the meta-GGA of Lebeda, Aschebrock and Kümmel), all on one structure. The junction's potential comes from a slab of 223 atoms, with about 15 Å or more of each crystal, k-points that span 38 Å or more, a Gaussian smearing of 0.1 eV and no search for lower electronic states. Each crystal's potential comes from a bulk run of its own. The plane waves fade out smoothly around 510 eV in r²SCAN, 390 eV in PBEsol and 570 eV in LAK. The conductance per area, G, is averaged over the electrons' energies at 300 K, with the atoms at rest, and is summed over 82 inequivalent k-points in r²SCAN, on a fixed mesh of 16×10. With G₁ and G₂ the perfect crystals' ballistic conductances, the specific resistance is 1/G − (1/G₁ + 1/G₂)/2, a formula that takes the arriving electrons' directions to be randomised. 1 fΩ m² is 10⁻¹⁵ Ω m².", "adhesion": "The work of separation is the least that was found for a cut at the join, with the foreign atoms free to take any place on either face, so a fast crack may need more. The leads' atoms only relax after each such move, though that can rebuild a face. None comes from or goes to the bulk on parting, so the faces keep any vacancies of the join. The potentials relaxed 688 partings, and r²SCAN their best 2. Those came from two independent searches, whose works agreed within 0.01 J/m². They tried other places for the foreign atoms only in cuts that ran among them or within about a plane of the nearest, though then from any depth, and only relaxed the other cuts. Each half keeps the stack's plane lattice, and was shaken and relaxed by r²SCAN, with no other search for reconstructions. The energies are single points with 28 k-points and 0.15 eV of smearing, extrapolated to none, each with a search for lower electronic states, which tries other magnetic orders in r²SCAN only. PBEsol and RPBE use r²SCAN's structures, scaled evenly to their own mean volume of the two leads."}, "checks_and_errors": {"resistance": "This method missed its lab check. On sharp joins of 27 pairs of elemental metals, the main method differed from the resistances measured in cold, mostly sputtered multilayers by a factor of 1.8 on average, with 16 too high, and several off by over threefold. A magnet counted by a quarter of the sum of its two spins' resistances. Without the 4 pairs that mix most in those samples the mean factor was 1.6. Where two pairs' measurements differ by over 75%, it ordered them rightly 83% of the time. Through a layer of h-BN it was many orders of magnitude under the one measurement, whose transferred sheet may not have been in clean contact. We found no usable measurement for a conducting liner, a residue or a compound's join. As a second code, SIESTA with TBtrans repeated 88 of our smaller junctions in PBEsol, on the same structures and by the same formula. Of those, 53 had a liner or residue, and 81 were drawn at random. It gave no result on 2 more. It hadn't finished 2 more. Our DFT code's whole resistance differed from SIESTA's by a median 1.9%, and by at most 17%.", "adhesion": "Works of adhesion missed our lab check, on 12 similar pairs, nearly all with Cu. Clean cells at 0 K differed from the measurements, most of which were made hot, by 99% of their size on average (10 too high).", "our_tests_of_these_stacks": "In 12 stacks, longer leads with refined k-points moved the resistance by under 4%, but by 9% through graphene. In eight, denser k-points moved the work by under 1%. The structure is far less sure. Nearly tied forms have differed twofold in resistance. In ten such joins a repeat of 1.6 to 2 times the area, with nearly the same amount, changed the resistance by a median 11% and by up to 33%. It changed the work by a median 11% and by up to 43%, except that the weakest join's doubled. Those changes include any misses of the searches. In 12 drawn at random, a search of twice the effort from another seed ended over 0.01 J/m² lower twice and higher twice, by up to 0.09 J/m² (about 4% of a typical work). ", "limits": "A join with foreign atoms is in the lowest form that was found with the conductors' faces free to rearrange, and not as a process would leave it. Leads of one conductor are aligned or twinned, so their clean join has no ordinary grain boundary and little or no resistance, whereas two conductors' has its own. The repeat is too small for wide islands. Semilocal functionals can make an oxide or a halide conduct too well."}, "layers_in_r²SCAN": {"lower CoSi2": {"crystal": "fluorite", "surface_cells": 5, "principal_strains_in_the_plane_percent": [0.0, 0.0], "strain_along_the_normal_percent": 0.0}, "C": {"atoms": {"C": 7}, "atoms_per_nm2": 11.4, "range_of_their_heights_A": 1.24}, "upper CoSi2": {"crystal": "fluorite", "surface_cells": 5, "principal_strains_in_the_plane_percent": [0.0, 0.0], "strain_along_the_normal_percent": 0.0, "least_angle_between_its_closest_rows_and_those_of_the_crystal_below_deg": 0, "orientation": "the lower lead's"}, "the_conductor's_atoms_at_the_join_beyond_two_perfect_faces": 6}, "resistance": {"by_method": {"r²SCAN": {"specific_resistance_fOhm_m2": 2.85, "conductance_per_fOhm_m2": 0.2465, "perfect_crystal's_ballistic_conductance_per_fOhm_m2": 0.828, "percent_of_channels_reflected": 70.2, "change_in_the_resistance_on_every_other_k_point_percent": 1.1}, "PBEsol": {"specific_resistance_fOhm_m2": 2.65, "conductance_per_fOhm_m2": 0.2602, "perfect_crystal's_ballistic_conductance_per_fOhm_m2": 0.836, "percent_of_channels_reflected": 68.9, "change_in_the_resistance_on_every_other_k_point_percent": 1.4}, "LAK": {"specific_resistance_fOhm_m2": 3.04, "conductance_per_fOhm_m2": 0.235, "perfect_crystal's_ballistic_conductance_per_fOhm_m2": 0.821, "percent_of_channels_reflected": 71.4, "change_in_the_resistance_on_every_other_k_point_percent": 0.7}}, "range_across_methods_as_percent_of_their_mean": 13.7, "what_it_adds_to_a_via_of_10_by_10_nm_in_r²SCAN_ohm": 28.5}, "adhesion": {"the weakest cut": {"work_of_separation_J_m2": {"r²SCAN": 1.81, "PBEsol": 1.96, "RPBE": 1.29}, "C_atoms_on_each_half": {"lower": 7, "upper": 0}, "outer_layers_of_each_relaxed_half_ending_at_its_face": {"lower": "5 Si / 5 Co + 5 Si (over 0.9 Å) / 7 C + 4 Si + 2 Co (over 1.4 Å)", "upper": "5 Co / 5 Si / 5 Si / 5 Co / 5 Si"}, "work_functions_of_the_parted_faces_in_r²SCAN_eV": {"lower half": 4.86, "upper half": 5.16}}}, "other_low_forms": [{"r²SCAN_energy_over_the_given_form_J_m2": 0.03, "the_conductor's_atoms_at_the_join_beyond_two_perfect_faces": 3, "r²SCAN_specific_resistance_fOhm_m2": 2.36}, {"r²SCAN_energy_over_the_given_form_J_m2": 0.041, "the_conductor's_atoms_at_the_join_beyond_two_perfect_faces": 3, "r²SCAN_specific_resistance_fOhm_m2": 2.44}], "with_copper_for_comparison": {"Cu(111) | about 12 C atoms per nm² | Cu(111)": {"specific_resistance_fOhm_m2": {"r²SCAN": 0.828, "PBEsol": 0.806, "LAK": 0.855}, "work_of_separation_J_m2": {"r²SCAN": 2.26, "PBEsol": 2.6, "RPBE": 1.45}, "notes": ["On parting, 10 Cu of the leads moved by over 1 Å (up to 2.8), and the work includes whatever that rebuilding gains."]}}, "bonds_and_charges_in_r²SCAN": {"C": {"its_atoms": {"C": {"atoms": 7, "mean_bader_charge_e": -0.99}}, "their_neighbours": {"C-C": {"shortest_A": 1.46, "within_1.82_A": {"for_each_atom": 2.0, "mean_A": 1.47}}, "C-Si": {"shortest_A": 1.81, "within_2.24_A": {"for_each_atom": 1.6, "mean_A": 1.95}}, "C-Co": {"shortest_A": 2.1, "within_2.47_A": {"for_each_atom": 0.4, "mean_A": 2.16}}}, "the_leads'_atoms_within_its_range_of_heights": {"Co": {"atoms": 1, "mean_bader_charge_e": -0.7}, "Si": {"atoms": 4, "mean_bader_charge_e": 1.08}}, "the_leads'_atoms_that_it_touches_beyond_that_range": {"Si": {"atoms": 6, "mean_bader_charge_e": 1.07}, "Co": {"atoms": 2, "mean_bader_charge_e": -0.82}}}, "the leads' deeper relaxed planes": {"lower CoSi2": {"Si": {"atoms": 15, "mean_bader_charge_e": 0.58}, "Co": {"atoms": 5, "mean_bader_charge_e": -1.16}}, "upper CoSi2": {"Si": {"atoms": 15, "mean_bader_charge_e": 0.57}, "Co": {"atoms": 5, "mean_bader_charge_e": -1.18}}}, "net_bader_charge_e_per_nm2": {"C": -11.3}}, "notes": ["From the bottom up, the repeat's layers of atoms around the C are 5 Si / 10 Si + 5 Co (over 1.7 Å) / 7 C + 4 Si + 2 Co (over 1.5 Å) / 5 Co + 5 Si (over 1.0 Å) / 5 Si / 5 Si, with 2.3, 2.5, 2.2, 1.2 and 1.5 Å between their mean heights. Those foreign atoms have 7 bonds to each other. The plane there that the fewest bonds between the leads' atoms cross has 71% as many as in the lower crystal, counting a bond as fading from 2.37 to 2.65 Å."], "structure": {"about": "The relaxed slab. Its first 30 atoms and its next 30 are perfect crystal, which the lower and the upper lead continue.", "cell_A": [[6.5102, 0.0, 0.0], [-3.2551, 9.3966, 0.0], [0.0, 0.0, 41.0]], "atoms_A": [["Si", 2.17, 7.517, 11.103], ["Si", 5.425, 1.879, 11.103], ["Si", -1.085, 5.638, 11.103], ["Si", 2.17, 0.0, 11.103], ["Si", 2.17, 3.759, 11.103], ["Co", 1.085, 5.638, 10.336], ["Co", 4.34, 0.0, 10.336], ["Co", 4.34, 3.759, 10.336], ["Co", -2.17, 7.517, 10.336], ["Co", 1.085, 1.879, 10.336], ["Si", 3.255, 5.638, 9.569], ["Si", 0.0, 0.0, 9.569], ["Si", 0.0, 3.759, 9.569], ["Si", 0.0, 7.517, 9.569], ["Si", 3.255, 1.879, 9.569], ["Si", 4.34, 0.0, 8.034], ["Si", 4.34, 3.759, 8.034], ["Si", -2.17, 7.517, 8.034], ["Si", 1.085, 1.879, 8.034], ["Si", 1.085, 5.638, 8.034], ["Co", 0.0, 7.517, 7.267], ["Co", 3.255, 1.879, 7.267], ["Co", 3.255, 5.638, 7.267], ["Co", 0.0, 0.0, 7.267], ["Co", 0.0, 3.759, 7.267], ["Si", 2.17, 7.517, 6.5], ["Si", 5.425, 1.879, 6.5], ["Si", -1.085, 5.638, 6.5], ["Si", 2.17, 0.0, 6.5], ["Si", 2.17, 3.759, 6.5], ["Si", 1.014, 5.38, 26.917], ["Si", 1.014, 9.139, 26.917], ["Si", 4.269, 3.501, 26.917], ["Si", -2.241, 7.26, 26.917], ["Si", 1.014, 1.622, 26.917], ["Co", -1.156, 5.38, 27.684], ["Co", -1.156, 9.139, 27.684], ["Co", 2.099, 3.501, 27.684], ["Co", 2.099, 7.26, 27.684], ["Co", 5.354, 1.622, 27.684], ["Si", -0.071, 7.26, 28.452], ["Si", 3.184, 1.622, 28.452], ["Si", 3.184, 5.38, 28.452], ["Si", 3.184, 9.139, 28.452], ["Si", -0.071, 3.501, 28.452], ["Si", 2.099, 3.501, 29.986], ["Si", 2.099, 7.26, 29.986], ["Si", 5.354, 1.622, 29.986], ["Si", -1.156, 5.38, 29.986], ["Si", -1.156, 9.139, 29.986], ["Co", -0.071, 3.501, 30.753], ["Co", -0.071, 7.26, 30.753], ["Co", 3.184, 1.622, 30.753], ["Co", 3.184, 5.38, 30.753], ["Co", 3.184, 9.139, 30.753], ["Si", 1.014, 5.38, 31.521], ["Si", 1.014, 9.139, 31.521], ["Si", 4.269, 3.501, 31.521], ["Si", -2.241, 7.26, 31.521], ["Si", 1.014, 1.622, 31.521], ["Si", 4.255, 3.653, 17.307], ["Si", -2.255, 7.722, 17.067], ["Si", 1.046, 1.759, 17.002], ["Si", 1.079, 5.731, 17.317], ["Si", 4.31, 0.054, 16.915], ["Co", 3.225, 1.911, 16.36], ["Co", 3.326, 5.726, 16.586], ["Co", 6.409, 0.053, 16.214], ["Co", 0.056, 3.762, 16.716], ["Co", -0.084, 7.5, 16.605], ["Si", 5.399, 2.001, 15.688], ["Si", -1.096, 5.611, 15.711], ["Si", 2.136, 0.003, 15.613], ["Si", 2.153, 3.853, 15.74], ["Si", 2.103, 7.497, 15.671], ["Si", 3.257, 5.651, 14.22], ["Si", -3.251, 9.387, 14.01], ["Si", 0.014, 3.771, 14.243], ["Si", -0.023, 7.51, 14.192], ["Si", 3.254, 1.884, 14.103], ["Co", 2.156, 3.789, 13.455], ["Co", 2.141, 7.492, 13.412], ["Co", 5.44, 1.909, 13.415], ["Co", -1.081, 5.623, 13.463], ["Co", -1.069, 9.379, 13.372], ["Si", 4.326, 3.775, 12.639], ["Si", -2.177, 7.485, 12.634], ["Si", 1.103, 1.898, 12.633], ["Si", 1.066, 5.629, 12.631], ["Si", 4.351, 0.008, 12.617], ["Si", -1.183, 9.141, 21.238], ["Si", 2.127, 3.426, 20.722], ["Si", 2.135, 7.218, 20.962], ["Si", 5.323, 1.71, 20.822], ["Si", -1.136, 5.389, 20.657], ["Co", 3.185, 9.184, 21.613], ["Co", -0.067, 3.548, 21.371], ["Co", -0.09, 7.25, 21.501], ["Co", 3.209, 1.593, 21.521], ["Co", 3.229, 5.302, 21.511], ["Si", 0.998, 1.71, 22.351], ["Si", 1.031, 5.352, 22.289], ["Si", 1.057, 9.122, 22.382], ["Si", 4.284, 3.485, 22.332], ["Si", -2.264, 7.191, 22.355], ["Si", -0.072, 7.239, 23.85], ["Si", 3.187, 1.624, 23.859], ["Si", 3.192, 5.352, 23.845], ["Si", 3.182, 9.142, 23.896], ["Si", -0.071, 3.521, 23.799], ["Co", -2.249, 7.248, 24.618], ["Co", 1.008, 1.649, 24.611], ["Co", 1.022, 5.368, 24.59], ["Co", 1.0, 9.127, 24.631], ["Co", 4.289, 3.487, 24.609], ["Si", -1.173, 9.144, 25.378], ["Si", 2.113, 3.506, 25.381], ["Si", 2.09, 7.244, 25.376], ["Si", 5.352, 1.614, 25.383], ["Si", -1.148, 5.372, 25.377], ["Co", 2.227, 3.05, 18.401], ["C", 2.676, 7.594, 19.023], ["C", 1.872, 8.833, 18.994], ["C", 0.443, 8.9, 18.68], ["C", 2.427, 6.293, 18.393], ["Si", 0.15, 3.721, 19.118], ["Co", -1.036, 5.434, 18.16], ["C", -2.4, 8.092, 18.965], ["C", 5.953, 0.459, 19.637], ["Si", 3.351, 4.956, 19.225], ["Si", -0.65, 7.364, 19.255], ["Si", 2.631, 1.087, 19.3], ["C", 0.841, 0.018, 19.59]]}, "run_times": ["r²SCAN relaxation of a bulk crystal, in our DFT code (3 atoms): 5 s on 8 vCPUs (AMD EPYC).", "r²SCAN relaxation of the bulk crystals on their common plane lattice, in our DFT code (3 atoms): 11 s on 8 vCPUs (AMD EPYC).", "search for the stack's forms with the learned potentials PET-MAD-XS and PET-MAD, 7 runs (133 to 136 atoms): 1,661 to 6,432 s each on 16 vCPUs (AMD EPYC, Intel Xeon).", "r²SCAN relaxation of the stack, in our DFT code, 14 runs (127 to 139 atoms): 322 to 5,426 s each on 16 vCPUs (AMD EPYC, Intel Xeon).", "r²SCAN single point of a strained bulk crystal, in our DFT code (3 atoms): 13 s on 8 vCPUs (AMD EPYC).", "r²SCAN single point, in our DFT code, 3 runs (130 to 133 atoms): 50 to 54 s each on one H100.", "search for the weakest cut with the learned potentials PET-MAD-XS and PET-MAD, 2 runs (133 atoms): 420 to 503 s each on 16 vCPUs (AMD EPYC).", "r²SCAN relaxation of one of the parted halves, in our DFT code, 4 runs (60 to 73 atoms): 92 to 230 s each on 16 vCPUs (AMD EPYC, Intel Xeon).", "r²SCAN single point, in our DFT code, 2 runs (60 to 73 atoms): 607 to 721 s each on 16 vCPUs (AMD EPYC, Intel Xeon).", "PBEsol relaxation of a bulk crystal, in our DFT code (3 atoms): 8 s on 8 vCPUs (AMD EPYC).", "PBEsol single point, in our DFT code, 2 runs (60 to 73 atoms): 293 to 511 s each on 16 vCPUs (Intel Xeon).", "RPBE relaxation of a bulk crystal, in our DFT code (3 atoms): 11 s on 8 vCPUs (AMD EPYC).", "RPBE single point, in our DFT code, 2 runs (60 to 73 atoms): 494 to 696 s each on 16 vCPUs (AMD EPYC, Intel Xeon).", "PBEsol single point, in our DFT code (133 atoms): 311 s on 32 vCPUs (AMD EPYC).", "RPBE single point, in our DFT code (133 atoms): 1,357 s on 32 vCPUs (Intel Xeon).", "r²SCAN transmission in our DFT code, 3 runs (220 to 223 atoms): 72 to 76 s each on one H100.", "PBEsol transmission in our DFT code (223 atoms): 66 s on one H100.", "LAK transmission in our DFT code (223 atoms): 92 s on one H100."]}